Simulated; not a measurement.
{"formula": "Cd4Se3S", "space_group": "Pmn2_1", "property": "point defect", "of": {"defect": "Fe on Cd's site", "site": ["Cd", "2a", 0, 0.83, 0.4846]}, "method": {"name": "HSE06 supercell at one k-point, with the atoms held where r²SCAN+rVV10 left them after a search in PBEsol, and corrected for its size", "program": "VASP 6.6.1, with our DFT code for the band gap and the permittivities, and pydefect 0.10.1 for the correction", "known_error": "Twelve levels of V to Ni in five semiconductors, none an oxide or halide, lay 0.2 eV too near the valence band on average and up to 0.75."}, "notes": ["Charges from +4 to −2 were calculated, in a supercell of 48 atoms whose images lie 10.2 Å apart. There, at one mean-value k-point, away from Γ, VASP relaxed 36 defect structures with PBEsol, and then, with r²SCAN+rVV10, the best at each charge that the defect held. A relaxation stops, often at its first step in the second functional, once it is predicted to gain under 4 meV more in the first or 8 meV in the second, and that gain is counted. One that runs out of steps may have up to 50 meV left. The size correction (after Kumagai and Oba) uses a static permittivity of 9.2 to 9.8 by axis. Of three sites it is on the one that is lowest at a charge of 0, by 0.12 and 0.14 eV in PBEsol. Its other charges were started only there, and on another site its levels may differ.", "An electron that might trap itself beside it wasn't sought. Places off the site weren't searched at a charge of 0, and so small an ion may lie lower at one. Only the nearest neighbours are listed, so longer bonds may be left out.", "The remaining notes are on the crystal's structure and ground state.", "The gap in r²SCAN+rVV10 is typically 20 to 30% too narrow, by our tests."], "caution": "Some of these results are doubtful; see the notes after them.", "structure": {"cell": {"a": 8.544, "b": 7.399, "c": 6.966}, "sites": [["Cd", "2a", 0, 0.1551, 0], ["Cd", "2a", 0, 0.83, 0.4846], ["Cd", "4b", 0.2437, 0.6707, 0.0009], ["Se", "2a", 0, 0.1633, 0.6203], ["Se", "4b", 0.2491, 0.3324, 0.1211], ["S", "2a", 0, 0.8316, 0.1202]], "relaxed_in": "r²SCAN+rVV10", "starting_structure": "a calculated one from the Alexandria database"}, "values": {"host_band_gap_eV": 1.72, "stable_charges": [1, 0], "transition_levels": [{"charges": "+1/0", "above_valence_band_eV": 0.47, "below_conduction_band_eV": 1.26}]}, "ground_state": {"method": "r²SCAN+rVV10", "program": "our DFT code", "energy_above_hull_meV_per_atom": 2, "magnetic_order": "none"}, "notes_on_the_results": {"notes": ["VASP then ran HSE06 on two of the defect's structures and on the perfect cell, with the atoms held. Those are the states that were stable in r²SCAN or might become so, and the hybrid hasn't tested any other charge. The valence-band top is the perfect cell's highest level, moved by r²SCAN's step from its k-point to the true top, and the gap of 1.7 eV is HSE06's by our DFT code.", "As the Fermi level rises through the gap, the defect's charge goes from +1 to 0. (+1/0) lies 0.47 eV above the valence-band top and 1.26 eV below the conduction-band bottom. No negative state was found to be stable in the gap.", "Counting from the valence-band top, the study from r²SCAN+rVV10's energies, in the same gap, has (+1/0) at 0.91 eV.", "At a charge of 0, with four unpaired electrons and 96% of the atoms' spin on one Fe, it has 1 S at 2.34 Å and 3 Se at 2.47 Å, where Cd had 1 S at 2.54 Å and 3 Se at 2.64 Å. At a charge of +1, with five unpaired electrons and 86% of the atoms' spin on one Fe, it has 1 S at 2.28 Å and 3 Se at 2.42 Å, where Cd had 1 S at 2.54 Å and 3 Se at 2.64 Å.", "At a charge of +2 at least one starting structure didn't settle, or rearranged the whole cell, and is left out. Where Fe has a partly filled d or f shell, its levels are less sure, since its structures and spins are r²SCAN's, and a hybrid too can misplace such a shell."]}, "run_times": {"this_property": ["Our DFT code, r²SCAN single point, 2 runs (16 atoms): 14 s (24 k-points) and 53 s (96 k-points) on 4 vCPUs (AMD EPYC).", "Our DFT code, r²SCAN single point with band energies (16 atoms, 24 k-points, bands at 54 k-points): 22 s on 16 vCPUs (AMD EPYC).", "Our DFT code, r²SCAN single point with band energies, 2 runs (16 atoms, bands at 4 k-points): 22 s (24 k-points) and 43 s (54 k-points) on 4 vCPUs (AMD EPYC).", "Our DFT code, HSE06 single point (16 atoms, 36 k-points): 3.8 min on 16 vCPUs (AMD EPYC).", "Our DFT code, r²SCAN DFPT Γ-point phonons, permittivity and Born charges with their ground state (16 atoms, 54 k-points, 250-point k-mesh for the density and further k-points of its own for the field's response): 6.5 min on 16 vCPUs (AMD EPYC).", "pydefect, finite-size charge corrections, 39 runs: 2 to 3 s each on 4 vCPUs, summing to 87 s.", "Its runs, timed or not, include those on the perfect crystal, and the semilocal search for the defect's structures."]}}